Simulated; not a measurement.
{"formula": "Ca5Ge3F", "space_group": "I4/mcm", "property": "plasma frequency and Fermi velocity", "method": {"name": "r²SCAN", "program": "The DFT code and BoltzTraP2 26.3.1", "known_error": "In our tests on 28 metals, its plasma frequencies missed the measured ones by 13% in the median and were mostly too high, most of all in the magnets Fe and FeSn, at 1.7 and 2.6 times the measured."}, "notes": ["BoltzTraP2 interpolated the bands from 330 irreducible k-points. The sums over the Fermi surface are at 300 K, without spin–orbit coupling. The plasma frequency is Drude's, unscreened. All electrons are taken to have one mean free path λ, which isn't calculated. Correlations that make electrons heavier are left out.", "These are the figures of the magnetic order that is given, and can change much with that order."], "caution": "The crystal's structure or ground state is in some doubt; see the notes after the results.", "values": {"plasma_frequency_eV": 1.36, "rms_fermi_velocity_1e5_m_per_s": 2.07, "resistivity_times_mean_free_path_1e-16_ohm_m2": 61.0, "lowest_plasma_frequency_eV": 1.11, "highest_plasma_frequency_eV": 1.75, "resistivity_times_mean_free_path_along_best_axis_1e-16_ohm_m2": 37.8, "resistivity_times_mean_free_path_along_worst_axis_1e-16_ohm_m2": 88.2, "spin_polarisation_of_current_percent": -62}, "structure": {"cell": {"a": 7.692, "c": 14.617}, "sites": [["Ca", "4c", 0, 0, 0], ["Ca", "16l", 0.1652, 0.6652, 0.1498], ["Ge", "4a", 0, 0, 0.25], ["Ge", "8h", 0.3833, 0.8833, 0], ["F", "4b", 0, 0.5, 0.25]], "relaxed_in": "r²SCAN", "starting_structure": "a calculated one from the Alexandria database"}, "ground_state": {"method": "r²SCAN", "program": "dft", "energy_above_hull_meV_per_atom": 0, "magnetic_order": "ferromagnetic"}, "notes_on_the_results": {"notes": ["The plasma frequency is 1.11 eV in the ab plane and 1.75 along c, with a root mean square of 1.36.", "The resistivity times λ is 88.2 × 10⁻¹⁶ Ω m² in the ab plane and 37.8 along c, with a harmonic mean of 61.0.", "The mean plasma frequency is 0.59 eV for the majority spin and 1.22 eV for the minority spin, which add in squares. In these sums the two spins have 0.11 and 0.28 states per eV and atom, with root-mean-square velocities of 1.69 and 2.20 × 10⁵ m/s. With one relaxation time, the current's spin polarisation is 62%, in favour of the minority spin.", "The remaining notes are on the crystal's structure and ground state.", "DFT often gives a metal weak moments that the real one lacks, so this one's may not be real."]}, "run_times": {"this_property": ["r²SCAN single point with band energies, 7 runs (18 atoms, 200 k-points, spin-polarised): from 21 s (bands at 27 k-points) to 2.2 min (bands at 320 k-points) on 16 vCPUs (AMD EPYC), summing to 8.3 min.", "BoltzTraP2, band interpolation and Boltzmann transport, 4 runs (18 atoms, 10 bands): from 2 s (27 irreducible k-points) to 5 s (330 irreducible k-points) on 4 vCPUs (AMD EPYC), summing to 12 s.", "Together these used 2.2 vCPU-hours."]}}